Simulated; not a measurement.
{"material": "amorphous SiO₂/largely crystalline HfO₂ with an oxide layer of Al", "family": "dipole layers between amorphous silica and largely crystalline hafnia", "design": {"dopant": "Al", "codopant": null, "share": 50}, "added_cations_1e14_per_cm2": {"Al": 7.26}, "method": "Learned potentials made this structure. NEP89 quenched the two films, and PET-MAD relaxed them, and then, with every mass set to 25 u, melted the middle of the stack at 5000 K, held it at 3200 K for 4.5 ps, cooled it to 1400 K in 9 ps and then to 100 K, and relaxed it. r²SCAN at 500 eV (PAW, Γ point, dipole correction) then relaxed it for up to 12 steps, towards 0.12 eV/Å. Atoms tagged 0 stayed where the potentials put them, and those tagged 2 moved as one body. The undoped stacks' and crystalline oxides' values were calculated beforehand in the DFT code, with the same PAW files. A threshold shift is the vacuum step of a blank, which is the same stack with a layer of HfO₂, less this stack's.", "check_against_measurements": "This method missed its check: for six elements, differences between mean shifts were 0.32 V off, where 0.25 was allowed and predicting no change gives 0.44. That supports a large change's direction, and not its size. The other quantities are unchecked. Measured with Al alone, in other stacks: +40 mV for each 10¹⁴/cm² (Suarez-Segovia et al., IEEE Electron Device Letters), and +0.12 V for 0.56 nm of its oxide (Zheng et al., IEEE Transactions on Electron Devices, 2022).", "limits": "There is no silicon channel, gate metal or fixed charge, and the layer was put at the interface by hand. The potentials have no explicit long-range electrostatics. PET-MAD's energies favour large dipoles more than r²SCAN's do, so it probably exaggerates differences between layers. The slab's free faces can set its gap. The melt's height is fixed by an assumed volume for each oxide, which the added thickness mostly repeats.", "note": "This is one small glass. Its step scatters from glass to glass by 0.6 to 1.2 V, depending on the layer, so only the mean of many is a prediction. A state's shares are as the DFT code divides it among the atoms, and another division would give other shares.", "zero_of_the_shifts": "The blank only adds HfO₂ to HfO₂, which should shift nothing, yet its vacuum step lies 0.26 ± 0.05 V from that of the stack with no layer, for an unknown cause. So the zero of these shifts is unsure by about that much, and those from the blank were mostly more negative than the measured ones.", "threshold_shift_of_all_cells_V": {"mean": 0.183, "standard_error": 0.08, "cells": 128, "mean_from_the_stack_with_no_layer": 0.448}, "r2SCAN": {"vacuum_step_hafnia_less_silica_eV": -2.245, "slab_gap_eV": 3.399, "highest_filled_state_shares": {"O": 0.95, "Si": 0.04, "Hf": 0.0, "Al": 0.01}, "lowest_empty_state_shares": {"O": 0.42, "Si": 0.0, "Hf": 0.57, "Al": 0.01}, "threshold_shift_V": 1.698, "largest_force_left_eV_per_angstrom": 0.092, "dopants": {"Al": {"effective_coordination_number": 3.99, "oxygen_bond_angstrom": 1.777, "share_of_its_oxygens_on_Si": 0.45, "share_of_its_oxygens_on_Hf": 0.59}}, "Si_O_Si_bridges": 40, "oxygens_on_one_Si": 16, "O_O_bonds": 0}, "structure_from_the_learned_potentials": {"cell_angstrom": [10.5, 10.5, 29.0], "elements": "O O Si Si O O O O O Si O O O Si Si Si O O Si O Si O O Si O Si O Si O O O O O O O Si Si O Si O Si Si Si O O O Si Si O Si O O O O Si O O Si O O O O O O Si O O O O O Si O Hf O O O O Hf Hf Hf O O O O O Hf O Hf O Hf O O O O Hf Hf O O Hf O O O Hf Hf Hf O O O O Hf O O Hf O O Hf Hf O O O O O O O O Hf O Hf O O O O Hf O O O Hf Hf O Hf O O Hf O O Al Al Al Al Al O O Al O O O O O O Al O O Al O", "tags": "01011100010100111110101100111011011000000010000101000001101110110101001122121222111121212111222212121112122211222112112212211112111212212221121211111111111111111111", "positions_angstrom": [[4.548, 9.423, 6.514], [9.99, 3.601, 9.481], [1.286, 8.733, 9.123], [0.973, 2.936, 9.737], [2.252, 3.586, 15.511], [3.726, 1.682, 11.146], [8.358, 1.677, 8.684], [8.595, 7.397, 7.978], [8.01, 4.345, 7.79], [3.562, 5.151, 9.964], [7.079, 8.586, 6.025], [1.116, 2.092, 11.133], [4.397, 6.359, 8.901], [4.321, 5.8, 7.405], [2.629, 6.76, 12.586], [6.689, 0.55, 13.107], [8.91, 9.01, 10.056], [7.596, 5.662, 12.936], [8.537, 6.854, 12.325], [0.946, 1.65, 8.666], [9.355, 7.527, 9.47], [2.76, 8.645, 8.436], [5.95, 1.516, 9.91], [2.808, 4.026, 13.986], [8.089, 6.135, 5.798], [7.242, 4.876, 6.445], [10.115, 3.924, 16.366], [4.551, 2.342, 9.925], [5.471, 10.028, 13.301], [6.336, 0.711, 5.542], [3.595, 7.852, 13.304], [1.341, 7.604, 12.188], [6.229, 2.314, 7.582], [3.321, 6.023, 11.288], [0.092, 6.734, 16.009], [0.662, 1.818, 7.056], [0.393, 9.435, 6.449], [3.767, 2.085, 8.516], [6.037, 2.273, 5.984], [2.039, 2.406, 6.48], [8.977, 3.139, 8.253], [6.831, 1.205, 8.582], [2.381, 1.592, 12.011], [0.237, 0.528, 6.15], [6.647, 10.227, 7.961], [4.456, 2.57, 5.843], [3.451, 2.866, 7.099], [8.598, 9.518, 11.59], [1.895, 8.942, 6.007], [10.121, 7.81, 14.901], [9.952, 2.892, 6.971], [6.951, 3.549, 5.473], [3.434, 4.455, 7.381], [9.718, 8.455, 5.855], [8.378, 7.651, 6.39], [4.686, 3.96, 10.124], [2.138, 4.168, 9.737], [3.227, 8.516, 6.862], [9.961, 9.809, 12.385], [9.629, 7.096, 13.546], [2.375, 2.665, 13.221], [3.613, 6.975, 6.534], [8.242, 5.799, 15.573], [7.582, 0.266, 11.776], [6.135, 9.835, 6.464], [8.985, 6.53, 10.773], [0.512, 7.299, 9.3], [7.768, 8.268, 12.267], [0.296, 9.447, 8.062], [5.799, 5.492, 6.839], [7.052, 5.559, 14.453], [1.454, 9.637, 10.4], [1.501, 0.12, 21.998], [5.336, 8.875, 21.518], [7.741, 0.46, 14.431], [0.133, 0.124, 23.47], [8.94, 8.614, 15.841], [9.338, 1.87, 23.098], [1.5, 7.12, 21.996], [9.338, 8.869, 23.1], [5.291, 1.954, 18.124], [5.807, 6.501, 14.741], [8.512, 8.591, 18.619], [4.055, 4.1, 19.146], [5.381, 7.123, 23.476], [8.309, 6.992, 17.268], [8.193, 0.12, 23.526], [5.714, 5.431, 18.883], [2.613, 1.87, 21.714], [2.524, 5.396, 19.5], [3.099, 10.424, 17.657], [1.717, 2.337, 17.696], [0.134, 7.123, 23.471], [8.193, 3.621, 23.525], [4.085, 8.869, 23.102], [6.75, 7.121, 22.003], [7.273, 6.501, 19.72], [0.086, 5.376, 21.513], [8.657, 0.311, 16.084], [7.861, 1.871, 21.714], [0.837, 8.876, 14.749], [9.858, 5.988, 18.389], [8.703, 4.955, 19.706], [1.501, 3.621, 21.997], [4.864, 0.34, 16.86], [8.192, 7.12, 23.527], [5.382, 0.122, 23.475], [7.862, 5.372, 21.713], [6.332, 7.116, 17.375], [0.456, 1.951, 19.327], [7.864, 8.87, 21.714], [5.382, 3.622, 23.477], [4.085, 5.37, 23.103], [2.037, 5.108, 17.609], [1.361, 3.723, 19.936], [4.086, 1.869, 23.103], [7.224, 2.022, 18.794], [4.18, 6.701, 19.257], [0.086, 8.875, 21.514], [5.335, 5.375, 21.519], [3.527, 10.161, 15.21], [0.133, 3.622, 23.469], [2.94, 3.621, 23.525], [0.294, 1.026, 15.752], [6.942, 10.347, 17.112], [3.295, 8.428, 18.495], [6.81, 3.773, 19.864], [6.75, 0.12, 22.003], [7.144, 0.29, 19.78], [9.178, 2.998, 19.319], [9.783, 0.448, 18.317], [2.941, 0.12, 23.525], [1.718, 10.026, 16.092], [0.086, 1.875, 21.512], [2.614, 8.871, 21.71], [1.243, 0.14, 19.906], [9.337, 5.37, 23.099], [6.749, 3.621, 22.003], [5.334, 1.876, 21.519], [3.681, 3.388, 17.257], [1.699, 7.295, 19.784], [2.94, 7.12, 23.524], [10.446, 9.234, 19.21], [2.613, 5.371, 21.712], [2.186, 5.459, 13.552], [8.243, 3.96, 16.313], [6.886, 9.417, 18.687], [1.083, 9.315, 12.037], [0.864, 2.666, 16.172], [4.983, 6.679, 16.243], [7.674, 4.82, 17.813], [6.117, 2.039, 13.147], [3.843, 9.555, 13.534], [1.171, 8.845, 17.706], [8.055, 2.214, 16.851], [4.662, 2.149, 15.802], [4.842, 5.01, 16.936], [6.942, 3.948, 14.966], [4.388, 4.173, 14.01], [0.436, 5.42, 17.016], [2.378, 0.039, 12.696], [3.641, 7.708, 16.728], [5.52, 2.957, 14.44], [5.132, 9.329, 18.525]]}, "structure_after_r2SCAN": {"cell_angstrom": [10.5, 10.5, 29.0], "elements": "O O Si Si O O O O O Si O O O Si Si Si O O Si O Si O O Si O Si O Si O O O O O O O Si Si O Si O Si Si Si O O O Si Si O Si O O O O Si O O Si O O O O O O Si O O O O O Si O Hf O O O O Hf Hf Hf O O O O O Hf O Hf O Hf O O O O Hf Hf O O Hf O O O Hf Hf Hf O O O O Hf O O Hf O O Hf Hf O O O O O O O O Hf O Hf O O O O Hf O O O Hf Hf O Hf O O Hf O O Al Al Al Al Al O O Al O O O O O O Al O O Al O", "tags": "01011100010100111110101100111011011000000010000101000001101110110101001122121222111121212111222212121112122211222112112212211112111212212221121211111111111111111111", "positions_angstrom": [[4.548, 9.423, 6.514], [9.986, 3.61, 9.478], [1.286, 8.733, 9.123], [0.966, 2.945, 9.722], [2.232, 3.558, 15.406], [3.702, 1.646, 11.11], [8.358, 1.677, 8.684], [8.595, 7.397, 7.978], [8.01, 4.345, 7.79], [3.575, 5.138, 9.94], [7.079, 8.586, 6.025], [1.073, 2.083, 11.111], [4.397, 6.359, 8.901], [4.321, 5.8, 7.405], [2.631, 6.751, 12.534], [6.679, 0.542, 12.984], [8.948, 8.992, 10.036], [7.569, 5.604, 12.803], [8.508, 6.808, 12.229], [0.946, 1.65, 8.666], [9.361, 7.515, 9.437], [2.76, 8.645, 8.436], [5.948, 1.511, 9.909], [2.792, 4.017, 13.895], [8.089, 6.135, 5.798], [7.242, 4.876, 6.445], [10.08, 3.86, 16.233], [4.55, 2.329, 9.917], [5.458, 10.024, 13.166], [6.336, 0.711, 5.542], [3.594, 7.841, 13.256], [1.342, 7.585, 12.13], [6.229, 2.314, 7.582], [3.344, 6.009, 11.266], [0.038, 6.685, 15.888], [0.662, 1.818, 7.056], [0.393, 9.435, 6.449], [3.767, 2.085, 8.516], [6.037, 2.273, 5.984], [2.039, 2.406, 6.48], [8.977, 3.139, 8.253], [6.831, 1.205, 8.582], [2.348, 1.567, 11.953], [0.237, 0.528, 6.15], [6.647, 10.227, 7.961], [4.456, 2.57, 5.843], [3.451, 2.866, 7.099], [8.606, 9.486, 11.554], [1.895, 8.942, 6.007], [10.111, 7.764, 14.77], [9.952, 2.892, 6.971], [6.951, 3.549, 5.473], [3.434, 4.455, 7.381], [9.718, 8.455, 5.855], [8.378, 7.651, 6.39], [4.686, 3.945, 10.133], [2.137, 4.165, 9.735], [3.227, 8.516, 6.862], [9.946, 9.767, 12.392], [9.618, 7.024, 13.433], [2.353, 2.654, 13.149], [3.613, 6.975, 6.534], [8.215, 5.732, 15.424], [7.605, 0.244, 11.687], [6.135, 9.835, 6.464], [8.956, 6.494, 10.692], [0.512, 7.299, 9.3], [7.758, 8.239, 12.215], [0.296, 9.447, 8.062], [5.799, 5.492, 6.839], [7.019, 5.49, 14.312], [1.439, 9.645, 10.394], [1.474, 0.034, 21.835], [5.308, 8.788, 21.356], [7.708, 0.449, 14.316], [0.105, 0.038, 23.308], [8.92, 8.574, 15.68], [9.311, 1.784, 22.935], [1.473, 7.034, 21.834], [9.311, 8.783, 22.938], [5.273, 1.889, 17.983], [5.789, 6.444, 14.603], [8.494, 8.523, 18.465], [4.026, 4.035, 19.009], [5.354, 7.037, 23.314], [8.287, 6.939, 17.102], [8.165, 0.034, 23.364], [5.674, 5.374, 18.738], [2.586, 1.784, 21.551], [2.488, 5.326, 19.344], [3.085, 10.369, 17.532], [1.693, 2.26, 17.536], [0.106, 7.037, 23.308], [8.165, 3.535, 23.362], [4.058, 8.783, 22.939], [6.722, 7.034, 21.84], [7.229, 6.437, 19.583], [0.058, 5.29, 21.351], [8.649, 0.266, 15.948], [7.834, 1.785, 21.552], [0.848, 8.811, 14.646], [9.822, 5.924, 18.238], [8.664, 4.878, 19.538], [1.473, 3.534, 21.834], [4.854, 0.27, 16.738], [8.165, 7.034, 23.365], [5.354, 0.036, 23.313], [7.834, 5.285, 21.551], [6.311, 7.054, 17.224], [0.431, 1.87, 19.158], [7.836, 8.784, 21.552], [5.354, 3.536, 23.314], [4.058, 5.284, 22.94], [1.989, 5.043, 17.472], [1.346, 3.633, 19.781], [4.058, 1.783, 22.941], [7.207, 1.95, 18.655], [4.136, 6.639, 19.117], [0.059, 8.789, 21.352], [5.308, 5.289, 21.357], [3.544, 10.127, 15.099], [0.105, 3.536, 23.306], [2.913, 3.535, 23.362], [0.274, 0.978, 15.596], [6.928, 10.277, 16.966], [3.271, 8.368, 18.348], [6.782, 3.697, 19.703], [6.723, 0.033, 21.841], [7.106, 0.208, 19.63], [9.161, 2.932, 19.167], [9.751, 0.374, 18.157], [2.913, 0.034, 23.363], [1.721, 9.991, 15.957], [0.058, 1.789, 21.349], [2.587, 8.785, 21.548], [1.207, 0.06, 19.75], [9.31, 5.284, 22.936], [6.722, 3.535, 21.84], [5.307, 1.79, 21.356], [3.664, 3.316, 17.124], [1.644, 7.222, 19.632], [2.912, 7.034, 23.361], [10.434, 9.141, 19.051], [2.586, 5.285, 21.55], [2.18, 5.461, 13.506], [8.208, 3.899, 16.174], [6.87, 9.344, 18.529], [1.065, 9.292, 12.02], [0.839, 2.618, 16.016], [4.957, 6.626, 16.095], [7.639, 4.766, 17.667], [6.102, 2.027, 12.999], [3.841, 9.545, 13.427], [1.154, 8.797, 17.548], [8.02, 2.161, 16.72], [4.639, 2.086, 15.665], [4.799, 4.96, 16.798], [6.907, 3.885, 14.838], [4.372, 4.143, 13.906], [0.398, 5.358, 16.867], [2.352, 0.028, 12.662], [3.613, 7.645, 16.59], [5.484, 2.904, 14.311], [5.117, 9.254, 18.372]]}, "run_times": ["melt and quench of 2 cells with the learned potential PET-MAD, 64 runs (164 atoms): 2,243 to 5,578 s each on 4 vCPUs (AMD EPYC, Intel Xeon).", "r²SCAN relaxation, 128 runs (164 atoms): 92 to 671 s each on 16 vCPUs (AMD EPYC, Intel Xeon).", "HSE06 single point, 4 runs (164 atoms): 344 to 856 s each on 16 vCPUs (AMD EPYC, Intel Xeon)."]}